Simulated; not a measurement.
{"formula": "Mg4IrAu2", "space_group": "R-3m", "property": "plasma frequency and Fermi velocity", "method": {"name": "r²SCAN", "program": "The DFT code and BoltzTraP2 26.3.1", "known_error": "In our tests on 28 metals, its plasma frequencies missed the measured ones by 13% in the median and were mostly too high, most of all in the magnets Fe and FeSn, at 1.7 and 2.6 times the measured."}, "notes": ["BoltzTraP2 interpolated the bands from 169 irreducible k-points. The sums over the Fermi surface are at 300 K, without spin–orbit coupling. The plasma frequency is Drude's, unscreened. All electrons are taken to have one mean free path λ, which isn't calculated. Correlations that make electrons heavier are left out."], "structure": {"cell": {"a": 4.486, "c": 21.939}, "sites": [["Mg", "6c", 0, 0, 0.126], ["Mg", "6c", 0, 0, 0.3756], ["Ir", "3a", 0, 0, 0], ["Au", "6c", 0, 0, 0.2514]], "relaxed_in": "r²SCAN", "starting_structure": "a calculated one from the Alexandria database"}, "values": {"plasma_frequency_eV": 5.27, "rms_fermi_velocity_1e5_m_per_s": 7.18, "resistivity_times_mean_free_path_1e-16_ohm_m2": 13.1, "lowest_plasma_frequency_eV": 4.52, "highest_plasma_frequency_eV": 5.61, "resistivity_times_mean_free_path_along_best_axis_1e-16_ohm_m2": 11.9, "resistivity_times_mean_free_path_along_worst_axis_1e-16_ohm_m2": 16.4}, "ground_state": {"method": "r²SCAN", "program": "dft", "energy_above_hull_meV_per_atom": 16, "magnetic_order": "none"}, "notes_on_the_results": {"notes": ["The plasma frequency is 5.61 eV in the ab plane and 4.52 along c, with a root mean square of 5.27. On their own k-mesh, these sums have 0.38 states per eV and atom at the Fermi level.", "The resistivity times λ is 11.9 × 10⁻¹⁶ Ω m² in the ab plane and 16.4 along c, with a harmonic mean of 13.1."]}, "run_times": {"this_property": ["r²SCAN single point with band energies, 2 runs (7 atoms, 392 k-points): 14 s (bands at 88 k-points) and 20 s (bands at 169 k-points) on 4 vCPUs (AMD EPYC).", "r²SCAN single point with band energies (7 atoms, 392 k-points, bands at 320 k-points): 9 s on 16 vCPUs (AMD EPYC).", "BoltzTraP2, band interpolation and Boltzmann transport, 2 runs (7 atoms): 11 s (3 bands, 169 irreducible k-points) and 15 s (4 bands, 88 irreducible k-points) on 4 vCPUs (AMD EPYC).", "Together these used 6.4 vCPU-minutes."]}}